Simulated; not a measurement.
{"formula": "Sc5CuIn3", "space_group": "P6_3/mcm", "property": "phonon spectrum", "method": {"name": "harmonic phonons by finite displacements in r²SCAN", "program": "Our DFT code for the forces and phonopy 4.13 for the interpolation, with our own scripts for the force constants and sums", "known_error": "In our tests of r²SCAN, 11 of 136 crystals with a measured structure had an imaginary mode, and in 7 crystals whose lowest mode was at 20i to 73i cm⁻¹, VASP's lay within 9 cm⁻¹ of it."}, "notes": ["The force constants are from frozen waves at 4 distinct wavevectors, on a superlattice that is at least 12 Å across.", "The electrons are smeared by 0.15 eV, which weakens any anomaly that comes from the Fermi surface.", "The zone's boundary is listed only where a wave doubles the cell.", "In a metal an imaginary mode can depend on the functional: in our test on a compound without moments, one of about 70i cm⁻¹ in r²SCAN was a real 75 in PBEsol.", "The k-points can move a metal's low modes far: in our tests a denser mesh raised one by half in one metal, and made a large imaginary one real in another.", "The dispersion's lines are in the reciprocal axes of the conventional cell, and run from Γ up to the wave that doubles the primitive cell. A point with * is interpolated, which is least sure for the lowest branches, and can make a real mode imaginary.", "A negative frequency is an imaginary one."], "caution": "Some of these results are doubtful; see the notes after them.", "values": {"has_imaginary_modes": true, "most_imaginary_frequency_cm-1": -72, "most_imaginary_at": "Γ", "highest_frequency_cm-1": 258, "optical_frequencies_at_gamma_cm-1": [-72, -40, -40, 26, 26, 40, 40, 79, 83, 83, 89, 89, 90, 95, 107, 107, 107, 110, 114, 114, 114, 129, 129, 149, 149, 154, 158, 159, 159, 162, 162, 166, 170, 170, 172, 183, 183, 187, 187, 199, 199, 200, 201, 201, 206, 206, 207, 208, 209, 251, 258], "frequencies_at_zone_boundary_cm-1": {"M": [-69, -45, -30, -15, 19, 28, 58, 59, 64, 69, 78, 81, 82, 82, 82, 83, 91, 102, 104, 110, 112, 120, 121, 125, 129, 145, 146, 148, 151, 151, 161, 165, 166, 166, 170, 170, 172, 173, 177, 179, 186, 195, 198, 200, 200, 202, 202, 204, 210, 210, 212, 213, 252, 255], "L": [-32, -32, -1, -1, 26, 26, 64, 64, 66, 66, 69, 69, 87, 87, 90, 90, 92, 92, 106, 106, 108, 108, 123, 123, 143, 143, 152, 152, 153, 153, 171, 171, 172, 172, 174, 174, 175, 175, 194, 194, 199, 199, 200, 200, 200, 200, 207, 207, 209, 209, 217, 217, 219, 219], "A": [-15, -15, 23, 23, 23, 23, 65, 65, 65, 65, 66, 66, 66, 66, 86, 86, 108, 108, 109, 109, 113, 113, 113, 113, 154, 154, 154, 154, 154, 154, 159, 159, 159, 159, 179, 179, 179, 179, 187, 187, 196, 196, 196, 196, 204, 204, 206, 206, 206, 206, 222, 222, 226, 226]}, "dispersion_cm-1": {"(ζ, 0, 0)": {"ζ = 0": [-72, -40, -40, 0, 0, 0, 26, 26, 40, 40, 79, 83, 83, 89, 89, 90, 95, 107, 107, 107, 110, 114, 114, 114, 129, 129, 149, 149, 154, 158, 159, 159, 162, 162, 166, 170, 170, 172, 183, 183, 187, 187, 199, 199, 200, 201, 201, 206, 206, 207, 208, 209, 251, 258], "ζ = 1/4*": [-71, -35, -30, -23, 19, 25, 40, 41, 44, 58, 78, 81, 84, 88, 89, 90, 92, 93, 105, 107, 110, 115, 121, 127, 131, 136, 143, 149, 155, 157, 159, 161, 163, 164, 168, 171, 173, 175, 175, 177, 191, 193, 196, 198, 199, 201, 204, 206, 207, 208, 211, 211, 251, 256], "ζ = 1/2": [-69, -45, -30, -15, 19, 28, 58, 59, 64, 69, 78, 81, 82, 82, 82, 83, 91, 102, 104, 110, 112, 120, 121, 125, 129, 145, 146, 148, 151, 151, 161, 165, 166, 166, 170, 170, 172, 173, 177, 179, 186, 195, 198, 200, 200, 202, 202, 204, 210, 210, 212, 213, 252, 255]}, "(ζ, ζ, 0)": {"ζ = 0": [-72, -40, -40, 0, 0, 0, 26, 26, 40, 40, 79, 83, 83, 89, 89, 90, 95, 107, 107, 107, 110, 114, 114, 114, 129, 129, 149, 149, 154, 158, 159, 159, 162, 162, 166, 170, 170, 172, 183, 183, 187, 187, 199, 199, 200, 201, 201, 206, 206, 207, 208, 209, 251, 258], "ζ = 1/3*": [-65, -37, -37, -21, -21, 33, 64, 64, 65, 72, 72, 72, 76, 76, 90, 94, 94, 102, 103, 113, 113, 115, 125, 125, 137, 141, 141, 149, 149, 154, 160, 160, 164, 169, 169, 174, 174, 176, 176, 176, 187, 197, 197, 199, 199, 199, 203, 209, 209, 211, 212, 212, 253, 253], "ζ = 1/2": [-69, -45, -30, -15, 19, 28, 58, 59, 64, 69, 78, 81, 82, 82, 82, 83, 91, 102, 104, 110, 112, 120, 121, 125, 129, 145, 146, 148, 151, 151, 161, 165, 166, 166, 170, 170, 172, 173, 177, 179, 186, 195, 198, 200, 200, 202, 202, 204, 210, 210, 212, 213, 252, 255]}, "(0, 0, ζ)": {"ζ = 0": [-72, -40, -40, 0, 0, 0, 26, 26, 40, 40, 79, 83, 83, 89, 89, 90, 95, 107, 107, 107, 110, 114, 114, 114, 129, 129, 149, 149, 154, 158, 159, 159, 162, 162, 166, 170, 170, 172, 183, 183, 187, 187, 199, 199, 200, 201, 201, 206, 206, 207, 208, 209, 251, 258], "ζ = 1/4*": [-62, -20, -20, 6, 6, 40, 40, 54, 54, 56, 71, 78, 78, 81, 81, 83, 104, 107, 108, 108, 110, 112, 116, 116, 140, 140, 152, 152, 154, 155, 158, 158, 162, 162, 171, 174, 174, 183, 183, 183, 191, 191, 198, 198, 203, 203, 203, 206, 206, 208, 209, 210, 242, 247], "ζ = 1/2": [-15, -15, 23, 23, 23, 23, 65, 65, 65, 65, 66, 66, 66, 66, 86, 86, 108, 108, 109, 109, 113, 113, 113, 113, 154, 154, 154, 154, 154, 154, 159, 159, 159, 159, 179, 179, 179, 179, 187, 187, 196, 196, 196, 196, 204, 204, 206, 206, 206, 206, 222, 222, 226, 226]}}, "density_of_states": {"bin_width_cm-1": 20, "percent_of_modes": [2, 2, 4, 9, 9, 9, 4, 11, 15, 10, 15, 2, 2], "percent_imaginary": 7.4}, "mean_frequency_cm-1": null, "zero_point_energy_meV_per_atom": null, "vibrational_entropy_J_per_K_mol_atoms": null, "isochoric_heat_capacity_J_per_K_mol_atoms": null}, "structure": {"cell": {"a": 8.633, "c": 6.167}, "sites": [["Sc", "4d", "1/3", "2/3", 0], ["Sc", "6g", 0.2566, 0, 0.25], ["Cu", "2b", 0, 0, 0], ["In", "6g", 0.6079, 0, 0.25]], "relaxed_in": "r²SCAN", "starting_structure": "a calculated one from the Open Quantum Materials Database"}, "ground_state": {"method": "r²SCAN", "program": "our DFT code", "energy_above_hull_meV_per_atom": 37, "magnetic_order": "none"}, "notes_on_the_results": {"notes": ["The imaginary modes weren't calculated again with more k-points, although too few can make one where the bands are steep.", "There are imaginary modes at 4 of the 4 wavevectors that were calculated. The lowest calculated mode is 72i cm⁻¹ at Γ. It has 66% of its kinetic energy on Cu, 24% on Sc and 11% on In. Cu moves furthest. So the crystal, as calculated, would distort at 0 K, unless zero-point motion prevents it. Heat can make such a structure stable, which harmonic phonons can't show.", "The sums over the modes don't count as values, since they need every mode to be real. With every imaginary mode, which is 7.4% of all, taken as a real one of the same size, the sums over the zone give a mean frequency of 135 cm⁻¹, a zero-point energy of 25.2 meV per atom, and at 298 K an entropy of 40.4 and a heat capacity of 23.9 J/(K·mol of atoms)."]}, "run_times": {"this_property": ["Our DFT code, r²SCAN single point (18 atoms, 6×6×6 k-mesh): 41 s on 4 vCPUs (AMD EPYC).", "Our DFT code, r²SCAN single point, 29 runs: from 56 s (18 atoms, 6×6×6 k-mesh) to 3.4 min (36 atoms, 108 k-points) on 16 vCPUs, summing to 58 min.", "phonopy, phonon spectrum and thermal properties from given force constants (18 atoms): 2 s on 4 vCPUs (Intel Xeon).", "phonopy, phonon density of states from given force constants (18 atoms): 2 s on 4 vCPUs (Intel Xeon).", "phonopy, phonon dispersion from given force constants (18 atoms): 2 s on 4 vCPUs (Intel Xeon).", "Together these used 16 vCPU-hours."]}}